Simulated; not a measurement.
{"formula": "Sr4RhTi3O12", "space_group": "C2/m", "property": "electronic permittivity and Born charges", "method": {"name": "HSE06 perturbation theory, with the ions held, on the structure from r²SCAN, in its magnetic order and averaged over that order's domains", "program": "dft", "known_error": "In our tests of HSE06 on 15 magnetic insulators, beside four in which it gave no value or didn't finish, the electronic permittivity was typically 6% from the measured one, and no crystal's mean error was much over 10%, except in two compounds of Eu, whose values were 20 and 51% too high, but no tested crystal had a moment on a 4d or 5d metal."}, "notes": ["HSE06, or a U, can also open a gap in a crystal that is really a metal, and an insulator's response then doesn't apply to it.", "The indices and the reflectance, at normal incidence, hold well below the gap and above the vibrations, and the polarisability is by Clausius and Mossotti's relation. A single permittivity is a mean over directions, and the single index and the reflectance follow from the mean electronic permittivity. The principal indices are listed lowest first, and the birefringence is their spread.", "Tensors have x along a and y in the plane of a and b, and a Born tensor is that of the atom at its site's listed position, with a row for each direction of the field. An element's sites are numbered in the structure's order.", "The structure's stability wasn't tested in HSE06.", "The remaining notes are on the crystal's structure and ground state.", "Without a U, r²SCAN can turn an insulating oxide or halide with moments into a metal.", "r²SCAN can give a metal moments that are too large, or that the real one lacks, and can choose the wrong order."], "caution": "Some of these results are doubtful; see the notes after them.", "values": {"electronic_permittivity": 5.94, "refractive_index": 2.44, "principal_refractive_indices": [2.369, 2.436, 2.507], "birefringence": 0.138, "reflectance_below_the_gap": 0.175, "electronic_polarisability_Å3_per_formula_unit": 35.4, "electronic_permittivity_tensor": [[6.28, 0, 0.02], [0, 5.93, 0], [0.02, 0, 5.61]], "born_charges_e": [{"site": "Sr", "mean": 2.53, "tensor": [[2.52, 0.18, 0.02], [0.05, 2.56, 0], [0, 0.01, 2.52]]}, {"site": "Rh", "mean": 5.1, "tensor": [[6.04, 0, 0.3], [0, 4.99, 0], [-0.01, 0, 4.29]]}, {"site": "Ti1", "mean": 7.98, "tensor": [[8.93, 0, -0.5], [0, 8.26, 0], [0.33, 0, 6.75]]}, {"site": "Ti2", "mean": 7.18, "tensor": [[6.79, 0, -0.24], [0, 6.75, 0], [0.42, 0, 8.01]]}, {"site": "Ti3", "mean": 6.82, "tensor": [[6.85, 0, 0.27], [0, 6.79, 0], [-0.27, 0, 6.82]]}, {"site": "O1", "mean": -3.07, "tensor": [[-1.93, 0, -0.01], [0, -5.82, 0], [-0.04, 0, -1.46]]}, {"site": "O2", "mean": -3.11, "tensor": [[-1.95, 0, -0.01], [0, -5.42, 0], [-0.01, 0, -1.97]]}, {"site": "O3", "mean": -2.88, "tensor": [[-1.61, 0, 0.04], [0, -1.5, 0], [-0.14, 0, -5.52]]}, {"site": "O4", "mean": -3.17, "tensor": [[-5.5, 0, -0.03], [0, -1.96, 0], [0.02, 0, -2.05]]}, {"site": "O5", "mean": -3.18, "tensor": [[-6.2, 0, 0.06], [0, -1.8, 0], [-0.09, 0, -1.54]]}, {"site": "O6", "mean": -3.2, "tensor": [[-2.16, 0, 0], [0, -2.01, 0], [0.01, 0, -5.44]]}]}, "structure": {"cell": {"a": 7.782, "b": 7.837, "c": 7.823, "beta": 90.02}, "sites": [["Sr", "8j", 0.2497, 0.2501, 0.2517], ["Rh", "2a", 0, 0, 0], ["Ti", "2b", 0, 0.5, 0], ["Ti", "2c", 0, 0, 0.5], ["Ti", "2d", 0, 0.5, 0.5], ["O", "4g", 0, 0.2528, 0], ["O", "4h", 0, 0.2508, 0.5], ["O", "4i", 0.0211, 0, 0.7463], ["O", "4i", 0.2502, 0, 0.4803], ["O", "4i", 0.2507, 0, 0.0209], ["O", "4i", 0.4804, 0, 0.7498]], "relaxed_in": "r²SCAN", "starting_structure": "a guess, made by putting other elements into another crystal's structure, and relaxing or resizing it with learned potentials"}, "ground_state": {"method": "r²SCAN", "program": "dft", "energy_above_hull_meV_per_atom": 3, "magnetic_order": "ferromagnetic"}, "notes_on_the_results": {"notes": ["The crystal has no gap in r²SCAN, and a separate run found one of 0.71 eV in HSE06.", "Where the gap without exact exchange is narrow or closed, as it is here, HSE06's electronic permittivity can be far off.", "The remaining notes are on the crystal's structure and ground state.", "The crystal's relaxation began in space group P-1 with 20 atoms in the primitive cell, and ended within 0.03 Å of the higher symmetry of space group C2/m.", "The ground state's Fermi level lies about 0.6 eV below a gap of about 1.0 eV, with 1 hole between them for every 20 atoms.", "The ground state leaves out spin–orbit coupling, which is strong on Rh, and can change or remove the moments, and with them the order and any gap."]}, "run_times": {"this_property": ["HSE06 single point (20 atoms, 36 k-points, spin-polarised): 38 s on 16 vCPUs (AMD EPYC).", "HSE06 DFPT permittivity and Born charges with their ground state (20 atoms, 36 k-points, further k-points of its own for the field's response, spin-polarised): 12 min on 32 vCPUs (AMD EPYC).", "Together these used 6.8 vCPU-hours."]}}